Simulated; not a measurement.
{"formula": "MgMnF4", "space_group": "Cmmm", "property": "magnetic ordering temperature, exchange couplings and magnons", "method": {"name": "r²SCAN+U (U = 1.7 eV on Mn) fit to collinear orders' energies, with a classical Monte Carlo", "program": "The DFT code and UppASD 6.0.2", "known_error": "On oxides and fluorides with a U it was mostly too low, and came within a quarter of the measured ordering temperature for 7 of 9 in our first test but only 1 of 11 in a second, where it gave 0.1 to 2 times the measured one, and it was far too high for a ferromagnetic iodide."}, "notes": ["These values belong to the calculated collinear order, which may well not be the real one, and another order would have others.", "The couplings are from the energies of collinear orders, with the relaxed crystal held. 20 runs were made, in cells of up to 24 atoms. The k-meshes have 32 to 72 points.", "The model leaves out anisotropy, which can hold a collinear order against a small gain.", "The Curie–Weiss temperature is much rougher than an ordering temperature, and can have the wrong sign where couplings compete.", "A coupling's neighbours are the number of such pairs that an atom of its first site has, on average.", "With the same couplings, quantum spins S would have mean-field and Curie–Weiss temperatures (S + 1)/S times as large as these classical ones.", "With a U the couplings and magnons may still be too strong. Classical spins order too low, which can hide that in the temperature.", "The remaining notes are on the crystal's structure and ground state.", "In our tests on five chlorides and bromides, the gap in r²SCAN with a U was up to 1.5 eV too narrow. We have tested no fluoride, whose gap may be several eV too narrow.", "r²SCAN+U can choose the wrong magnetic order, or give one to a crystal that really has none."], "caution": "Some of these results are doubtful; see the notes after them.", "structure": {"cell": {"a": 6.771, "b": 6.739, "c": 3.164}, "sites": [["Mg", "2a", 0, 0, 0], ["Mn", "2c", 0.5, 0, 0.5], ["F", "4h", 0.1871, 0, 0.5], ["F", "4i", 0, 0.2924, 0]], "relaxed_in": "r²SCAN+U (U = 1.7 eV on Mn)", "starting_structure": "a calculated one from the Open Quantum Materials Database"}, "values": {"curie_temperature_K": null, "mean_field_temperature_K": null, "curie_weiss_temperature_K": 3.2, "model_keeps_the_order": false, "magnon_bandwidth_meV": null, "mean_spins_with_what_they_induce_μB": {"Mn": 5.0}, "chief_couplings": [{"pair": "Mn–Mn", "distance_Å": 3.16, "neighbours": 2, "J_meV": 0.63}, {"pair": "Mn–Mn", "distance_Å": 4.78, "neighbours": 4, "J_meV": 0.01}, {"pair": "Mn–Mn", "distance_Å": 5.73, "neighbours": 8, "J_meV": -0.03}, {"pair": "Mn–Mn", "distance_Å": 6.33, "neighbours": 2, "J_meV": -0.04}, {"pair": "Mn–Mn", "distance_Å": 6.77, "neighbours": 2, "J_meV": -0.09}, {"pair": "Mn–Mn", "distance_Å": 7.44, "neighbours": 4, "J_meV": 0.0}]}, "ground_state": {"method": "r²SCAN+U", "program": "dft", "energy_above_hull_meV_per_atom": 13, "magnetic_order": "ferromagnetic", "kind_of_order_is_decided_in_this_method": false}, "notes_on_the_results": {"notes": ["They are fitted to E = −Σ J e·e over pairs of unit vectors, so a positive J favours parallel spins. There are 7 couplings, out to 7.4 Å, which take in those of longer bonds. Of the couplings, 1 is too small to tell from none, and taken as none. The fit misses the energies by 0.00 meV per spin, where those energies span 1.6 meV per spin. One of the orders lies 0.25 meV per spin below the calculated order.", "All of one atom's couplings add up to: Mn +0.83 meV.", "Cooled in UppASD, the model ends in a spiral with a period of about 12 Å, 0.27 meV per spin below this order. That gain is 39.7% of the cooled state's energy. In that state the Mn–Mn pairs at 5.73 Å that are parallel in this order have a mean cosine of −0.26, and the Mn–Mn pairs at 6.77 Å that are parallel in this order have a mean cosine of −0.86.", "In a classical Monte Carlo (UppASD) the cooled state orders at 2.1 K, against 5.3 K in mean field. Since that state isn't the collinear order that was calculated, neither of its temperatures is given as a value.", "The remaining notes are on the crystal's structure and ground state.", "Another structure of this formula, one from Alexandria in space group P2_1/c, lies 7 meV per atom below the crystal.", "The magnetic order is undecided, since the lowest states are too close to rank with confidence.", "The gap depends on the order: in r²SCAN+U and on the same k-points, another state, with opposed spins and no net moment, has a gap that is 0.32 eV wider."]}, "run_times": {"this_property": ["r²SCAN+U single point, 20 runs (spin-polarised): from 8 s (12 atoms, 4×4×4 k-mesh) to 19 s (24 atoms, 32 k-points) on 4 vCPUs (AMD EPYC), summing to 4.2 min.", "UppASD, classical Heisenberg Monte Carlo temperature scan with the model's ground state (1 spin and 11 couplings per cell, supercells of some thousands of spins): 18 s on 16 vCPUs (Intel Xeon).", "Together these used 21 vCPU-minutes."]}}